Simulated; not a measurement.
{"formula": "GeP7", "space_group": "P2_1/c", "property": "electric field gradients and quadrupole couplings", "method": {"name": "r²SCAN", "program": "dft", "known_error": "In our tests on 74 crystals, 83 quadrupole couplings of various elements lay typically 10% from the measured ones, and within 25% four times in five, though small ones can be far off."}, "notes": ["The gradients are for atoms at rest. Vzz is the tensor's principal value of largest size. A coupling is the size of eQVzz/h, for the isotope's tabulated quadrupole moment Q (Stone, IAEA, INDC(NDS)-0833, 2021). A site's number counts its element's sites in the structure's order."], "structure": {"cell": {"a": 9.705, "b": 6.571, "c": 12.711, "beta": 121.2}, "sites": [["Ge", "4e", 0.151, 0.0618, 0.3932], ["P", "4e", 0.0437, 0.0733, 0.8192], ["P", "4e", 0.0539, 0.0949, 0.0839], ["P", "4e", 0.2722, 0.597, 0.4083], ["P", "4e", 0.2871, 0.564, 0.6868], ["P", "4e", 0.3618, 0.0652, 0.803], ["P", "4e", 0.3832, 0.1098, 0.3606], ["P", "4e", 0.3968, 0.0801, 0.0886]], "relaxed_in": "r²SCAN", "starting_structure": "a guess, made by putting other elements into another crystal's structure, and relaxing or resizing it with learned potentials"}, "values": {"sites": {"Ge": {"Vzz_1e21_V_per_m2": -10.4, "asymmetry": 0.36, "Vzz_axis": "at 41° to its shortest bond (to P)", "isotope": "73Ge", "quadrupole_coupling_size_MHz": 49.1, "highest_NQR_line_MHz": 8.09}, "P1": {"Vzz_1e21_V_per_m2": -4.71, "asymmetry": 0.69}, "P2": {"Vzz_1e21_V_per_m2": -6.86, "asymmetry": 0.28}, "P3": {"Vzz_1e21_V_per_m2": -7.47, "asymmetry": 0.13}, "P4": {"Vzz_1e21_V_per_m2": -7.95, "asymmetry": 0.01}, "P5": {"Vzz_1e21_V_per_m2": -8.83, "asymmetry": 0.06}, "P6": {"Vzz_1e21_V_per_m2": -8.4, "asymmetry": 0.53}, "P7": {"Vzz_1e21_V_per_m2": -7.58, "asymmetry": 0.28}}}, "ground_state": {"method": "r²SCAN", "program": "dft", "energy_above_hull_meV_per_atom": 64, "magnetic_order": "none"}, "notes_on_the_results": {"notes": ["By Löwdin's projections, Ge's p orbital along the axis of Vzz holds 0.87 electrons, and the two across it 0.65 each on average. These counts move charge from anions to cations, so they compare only between sites with like neighbours, and to about 0.03 electron. In our tests such counts followed large changes of a gradient, but not always those of about 10%.", "The remaining notes are on the crystal's structure and ground state.", "At its size, the gap in r²SCAN is typically 20 to 40% too narrow, by our tests, and can be under half the real one."]}, "run_times": {"this_property": ["r²SCAN single point with electric field gradients (32 atoms, 60 k-points): 12 s on 16 vCPUs (AMD EPYC).", "r²SCAN single point (32 atoms, 60 k-points): 17 s on 16 vCPUs (AMD EPYC).", "Together these used 7.7 vCPU-minutes."]}}